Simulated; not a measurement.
{"formula": "Ra2MnUO6", "space_group": "Fm-3m", "property": "refractive index and optical absorption", "method": {"name": "r²SCAN+U by independent particles, moved to HSE06's gap, without excitons, local fields, phonons or spin–orbit coupling", "program": "dft", "known_error": "We have no test on magnets, and in our tests on 54 other crystals with direct gaps over 1.2 eV, it missed the refractive index measured below the gap by 3% on average."}, "notes": ["Spin–orbit coupling, which is left out, narrows the band gap by an estimated 0.11 eV, and may move the onsets by as much.", "The onsets share the error of HSE06's gap. In our tests on eight chalcogenides of divalent manganese, HSE06 missed the measured gap by 0.3 eV on average, and was about 1 eV too narrow in the one oxide.", "The remaining notes are on the crystal's structure and ground state.", "Nearly all the compounds of Ra from which the hull is built are copies of like elements' compounds, so a missing competing phase is likelier than usual.", "In our tests on oxides of divalent Mn or Ni, the gap in r²SCAN with a U was mostly too narrow, by up to 1.8 eV.", "With spin–orbit coupling a gap in r²SCAN+U is usually too narrow, so it needn't be nearer the real one than the gap without.", "r²SCAN+U can choose the wrong magnetic order, or give one to a crystal that really has none."], "caution": "Some of these results are doubtful; see the notes after them.", "values": {"refractive_index_at_long_wavelengths": 2.12, "electronic_permittivity": 4.49, "refractive_index_at_589_nm": 2.19, "abbe_number": null, "onset_of_direct_absorption_at_1_per_μm_eV": 3.37, "onset_above_band_gap_eV": 0.86, "onset_of_direct_absorption_at_10_per_μm_eV": 4.11, "direct_absorption_at_589_nm_per_μm": 0, "efficiency_of_an_ideal_solar_cell_0.5_μm_thick_by_direct_absorption_percent": 1.2}, "structure": {"cell": {"a": 8.586}, "sites": [["Ra", "8c", 0.25, 0.25, 0.25], ["Mn", "4a", 0, 0, 0], ["U", "4b", 0.5, 0.5, 0.5], ["O", "24e", 0.2561, 0, 0]], "relaxed_in": "r²SCAN+U (U = 1.7 eV on Mn and 1 eV on uranium)", "starting_structure": "a guess, made by putting other elements into another crystal's structure, with its cell estimated from like compounds, by learned potentials and a fit to DFT's volumes"}, "ground_state": {"method": "r²SCAN+U", "program": "dft", "energy_above_hull_meV_per_atom": 0, "magnetic_order": "ferromagnetic"}, "notes_on_the_results": {"notes": ["Every transition is moved up by 1.21 eV, which makes the least direct gap 2.53 eV, as in HSE06. That is also its band gap, to within 0.02 eV.", "The transition across r²SCAN+U's least direct gap, at L, is forbidden or nearly so: its Kane energy 2|p|²/m is under 0.01 eV. The first transition at that point whose mean Kane energy is 1 eV or more lies 2.69 eV higher.", "Direct absorption that is under 1 per μm, but can still matter in a thick piece, begins at the least direct gap of 2.53 eV.", "Up to 10 eV, the mean ε₂, smoothed by 0.1 eV, has 6 peaks, of which the lowest in energy and the most prominent are 5.7 at 4.8 eV, 2.4 at 6.3 eV, 2.9 at 7.0 eV and 6.3 at 9.5 eV.", "The index rises by 0.0596 from 656 to 486 nm, for an Abbe number of 20.0, which doesn't count, since the crystal absorbs at or near those wavelengths.", "Sunlight (AM1.5G) offers 6.1 mA/cm² above the band gap of 2.51 eV, of which a film 500 nm thick on a mirror, with no reflection at its front, absorbs 0.6. With only the radiative loss of a perfect absorber with that gap, a film's efficiency would be 1.2%.", "In a magnet one shift for all transitions is crude, and those within an ion's own shell, which colour many such crystals, are missing. If p, d or f levels of uranium form a band edge, spin–orbit coupling mixes them, which can brighten a weak or forbidden transition, though not one that parity forbids. r²SCAN+U misplaces the f levels of uranium, so the transitions from or to them are unreliable."]}, "run_times": {"this_property": ["HSE06 single point (10 atoms, 4×4×4 k-mesh, spin-polarised): 39 s on 16 vCPUs (Intel Xeon).", "r²SCAN+U single point with independent-particle optics, 2 runs (10 atoms, 6×6×6 k-mesh, spin-polarised): 41 s (1 k-point for the optics, 41 empty bands) and 5.0 min (61 empty bands, k·p interpolation between the k-points) on 4 vCPUs (Intel Xeon).", "Together these used 33 vCPU-minutes."]}}